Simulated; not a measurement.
{"formula": "ScZr5Ru4", "space_group": "P4/mmm", "property": "plasma frequency and Fermi velocity", "method": {"name": "r²SCAN", "program": "The DFT code and BoltzTraP2 26.3.1", "known_error": "In our tests on 28 metals, its plasma frequencies missed the measured ones by 13% in the median and were mostly too high, most of all in the magnets Fe and FeSn, at 1.7 and 2.6 times the measured."}, "notes": ["BoltzTraP2 interpolated the bands from 720 irreducible k-points. The sums over the Fermi surface are at 300 K, without spin–orbit coupling. The plasma frequency is Drude's, unscreened. All electrons are taken to have one mean free path λ, which isn't calculated. Correlations that make electrons heavier are left out.", "These are the figures of the magnetic order that is given, and can change much with that order.", "The remaining notes are on the crystal's structure and ground state.", "r²SCAN can give a metal moments that are too large, or that the real one lacks, and can choose the wrong order."], "caution": "The crystal's structure or ground state is in some doubt; see the notes after the results.", "structure": {"cell": {"a": 3.261, "c": 17.533}, "sites": [["Sc", "1a", 0, 0, 0], ["Zr", "1d", 0.5, 0.5, 0.5], ["Zr", "2h", 0.5, 0.5, 0.1284], ["Zr", "2h", 0.5, 0.5, 0.3138], ["Ru", "2g", 0, 0, 0.2206], ["Ru", "2g", 0, 0, 0.4068]], "relaxed_in": "r²SCAN", "starting_structure": "a calculated one from the Alexandria database"}, "values": {"plasma_frequency_eV": 2.92, "rms_fermi_velocity_1e5_m_per_s": 3.75, "resistivity_times_mean_free_path_1e-16_ohm_m2": 24.1, "lowest_plasma_frequency_eV": 2.39, "highest_plasma_frequency_eV": 3.16, "resistivity_times_mean_free_path_along_best_axis_1e-16_ohm_m2": 21.1, "resistivity_times_mean_free_path_along_worst_axis_1e-16_ohm_m2": 34.1, "spin_polarisation_of_current_percent": 29}, "ground_state": {"method": "r²SCAN", "program": "dft", "energy_above_hull_meV_per_atom": 54, "magnetic_order": "ferromagnetic", "kind_of_order_is_decided_in_this_method": false}, "notes_on_the_results": {"notes": ["The plasma frequency is 3.16 eV in the ab plane and 2.39 along c, with a root mean square of 2.92.", "The resistivity times λ is 21.1 × 10⁻¹⁶ Ω m² in the ab plane and 34.1 along c, with a harmonic mean of 24.1.", "The mean plasma frequency is 2.35 eV for the majority spin and 1.74 eV for the minority spin, which add in squares. In these sums the two spins have 0.23 and 0.20 states per eV and atom, with root-mean-square velocities of 4.12 and 3.27 × 10⁵ m/s. With one relaxation time, the current's spin polarisation is 29%, in favour of the majority spin.", "The remaining notes are on the crystal's structure and ground state.", "The magnetic order is undecided, since the lowest states are too close to rank with confidence."]}, "run_times": {"this_property": ["r²SCAN single point with band energies, 8 runs (10 atoms, 484 k-points, spin-polarised): from 15 s (bands at 128 k-points) to 53 s (bands at 320 k-points) on 16 vCPUs, summing to 5.4 min.", "BoltzTraP2, band interpolation and Boltzmann transport, 4 runs (10 atoms, 19 bands): from 5 s (56 irreducible k-points) to 11 s (720 irreducible k-points) on 4 vCPUs (Intel Xeon), summing to 31 s.", "Together these used 89 vCPU-minutes."]}}